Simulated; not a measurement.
{"formula": "PdCu2Zn2", "space_group": "Immm", "property": "plasma frequency and Fermi velocity", "method": {"name": "r²SCAN", "program": "The DFT code and BoltzTraP2 26.3.1", "known_error": "In our tests on 28 metals, its plasma frequencies missed the measured ones by 13% in the median and were mostly too high, most of all in the magnets Fe and FeSn, at 1.7 and 2.6 times the measured."}, "notes": ["BoltzTraP2 interpolated the bands from 2519 irreducible k-points. The sums over the Fermi surface are at 300 K, without spin–orbit coupling. The plasma frequency is Drude's, unscreened. All electrons are taken to have one mean free path λ, which isn't calculated. Correlations that make electrons heavier are left out."], "values": {"plasma_frequency_eV": 7.33, "rms_fermi_velocity_1e5_m_per_s": 8.47, "resistivity_times_mean_free_path_1e-16_ohm_m2": 8.83, "lowest_plasma_frequency_eV": 6.27, "highest_plasma_frequency_eV": 8.48, "resistivity_times_mean_free_path_along_best_axis_1e-16_ohm_m2": 7.44, "resistivity_times_mean_free_path_along_worst_axis_1e-16_ohm_m2": 9.8}, "structure": {"cell": {"a": 2.682, "b": 4.086, "c": 11.869}, "sites": [["Pd", "2a", 0, 0, 0], ["Cu", "4j", 0.5, 0, 0.2146], ["Zn", "4i", 0, 0, 0.3971]], "relaxed_in": "r²SCAN", "starting_structure": "a calculated one from the Alexandria database"}, "ground_state": {"method": "r²SCAN", "program": "dft", "energy_above_hull_meV_per_atom": 88, "magnetic_order": "none"}, "notes_on_the_results": {"notes": ["The plasma frequency is 8.48 eV along b, 7.08 along c and 6.27 along a, with a root mean square of 7.33. On their own k-mesh, these sums have 0.37 states per eV and atom at the Fermi level.", "The resistivity times λ is 7.44 × 10⁻¹⁶ Ω m² along b, 9.70 along c and 9.80 along a, with a harmonic mean of 8.83.", "The remaining notes are on the crystal's structure and ground state.", "The crystal's relaxation began in space group C2/m with 5 atoms in the primitive cell, and ended within 0.03 Å of the higher symmetry of space group Immm."]}, "run_times": {"this_property": ["r²SCAN single point with band energies, 3 runs (5 atoms, 720 k-points): from 15 s to 31 s (both of those: bands at 320 k-points) on 4 vCPUs, summing to 65 s.", "r²SCAN single point with band energies, 3 runs (5 atoms, 720 k-points): from 9 s (bands at 826 k-points) to 12 s (bands at 1,259 k-points) on 16 vCPUs (AMD EPYC), summing to 33 s.", "BoltzTraP2, band interpolation and Boltzmann transport, 3 runs (5 atoms, 4 bands): from 9 s (323 irreducible k-points) to 40 s (2,519 irreducible k-points) on 4 vCPUs (AMD EPYC), summing to 59 s.", "Together these used 17 vCPU-minutes."]}}